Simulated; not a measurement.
{"formula": "Pb2As3O6Cl", "space_group": "Pnma", "property": "one free layer's structure and bands, and the energy to peel it off the crystal", "method": {"name": "r²SCAN+rVV10, with HSE06 for the gap that is marked so", "program": "dft", "known_error": "In our tests its exfoliation energies lay within the wide scatter of measurements for three crystals and 35% under the one measurement for a fourth, the gaps of 11 monolayers were on average a fifth narrower than tunnelling spectra give on a substrate (which itself narrows them), and the ionisation energies of three dichalcogenides were within 0.15 eV of the usual values on a substrate, so that with the narrow gaps their affinities came out 0.4 to 0.6 eV too large, while wide-gap BN's ionisation energy was 1.5 eV too small. Those tests were all without HSE06."}, "notes": ["X lies along the layer's a, and Y along its b.", "The layer's other figures leave out spin–orbit coupling.", "The layer was relaxed with about 14 Å of vacuum between its images, keeping its symmetry, and wasn't tested for distortions or unstable vibrations. Its cell is converged to about 0.3% by its stress, with any steps made between relaxations in fixed cells.", "The space group and the ground state are the bulk crystal's, as are the sizes of the errors in the later notes, though their warnings about the method hold for the layer too.", "The remaining notes are on the crystal's structure and ground state.", "The gap in r²SCAN+rVV10 is typically 20 to 30% too narrow, by our tests.", "With spin–orbit coupling a gap in r²SCAN+rVV10 is usually too narrow, so it needn't be nearer the real one than the gap without."], "caution": "Some of these results are doubtful; see the notes after them.", "values": {"exfoliation_energy_meV_per_Å2": 27.6, "exfoliation_energy_meV_per_atom": 50, "layer_band_gap_eV": 4.11, "layer_gap_is_direct": null, "layer_least_direct_gap_eV": 4.15, "layer_least_direct_gap_at": "a point 0.7 of the way from Γ to Y", "layer_band_gap_hse06_eV": 4.83, "layer_band_gap_with_spin_orbit_eV": 3.78, "layer_ionisation_energy_eV": 6.47, "layer_electron_affinity_eV": 2.37, "layer_magnetic_order": "none", "layer_thickness_between_outermost_nuclei_Å": 7.98, "layer_strain_when_freed_percent": {"least": -0.3, "greatest": 1.6}, "layer_spacing_in_the_crystal_Å": 9.68, "shortest_contact_between_layers_Å": 3.27}, "structure": {"free_layer": {"layer_group_in_its_standard_setting": "p2_1/m11", "cell": {"a": 5.345, "b": 8.233, "gamma": 90.0}, "columns": ["element", "x", "y", "height_Å"], "atoms": [["Pb", 0.75, 0.6283, -2.9], ["Pb", 0.25, 0.3781, -1.117], ["Pb", 0.75, 0.6219, 1.117], ["Pb", 0.25, 0.3717, 2.9], ["As", 0.25, 0.0211, -3.536], ["As", 0.75, 0.2192, -3.292], ["As", 0.25, 0.7929, -0.964], ["As", 0.75, 0.2071, 0.964], ["As", 0.25, 0.7808, 3.292], ["As", 0.75, 0.9789, 3.536], ["O", 0.25, 0.8264, -2.792], ["O", 0.0004, 0.1, -2.518], ["O", 0.4996, 0.1, -2.518], ["O", 0.75, 0.3691, -2.067], ["O", 0.0096, 0.6467, -1.018], ["O", 0.4904, 0.6467, -1.018], ["O", 0.5096, 0.3533, 1.018], ["O", 0.9904, 0.3533, 1.018], ["O", 0.25, 0.6309, 2.067], ["O", 0.5004, 0.9, 2.518], ["O", 0.9996, 0.9, 2.518], ["O", 0.75, 0.1737, 2.792], ["Cl", 0.25, 0.452, -3.989], ["Cl", 0.75, 0.548, 3.989]], "relaxed_in": "r²SCAN+rVV10"}, "bulk_crystal": {"cell": {"a": 19.363, "b": 5.364, "c": 8.104}, "sites": [["Pb", "4c", 0.0583, 0.25, 0.1083], ["Pb", "4c", 0.358, 0.25, 0.3295], ["As", "4c", 0.0425, 0.25, 0.6769], ["As", "4c", 0.1794, 0.25, 0.4573], ["As", "4c", 0.3317, 0.25, 0.7527], ["O", "4c", 0.138, 0.25, 0.6526], ["O", "4c", 0.3952, 0.25, 0.6], ["O", "8d", 0.0448, 0.0081, 0.8233], ["O", "8d", 0.127, 0.0018, 0.3724], ["Cl", "4c", 0.2147, 0.25, 0.0431]], "relaxed_in": "r²SCAN+rVV10", "starting_structure": "a measured one from the Crystallography Open Database"}}, "ground_state": {"method": "r²SCAN+rVV10", "program": "dft", "energy_above_hull_meV_per_atom": 0, "magnetic_order": "none"}, "notes_on_the_results": {"notes": ["The layer's gap comes out indirect, with its valence top at Y and its conduction bottom at a point 0.3 of the way from Γ to Y, but by under 0.1 eV, too little for the method to settle.", "In HSE06, by the DFT code, at the same positions and without spin–orbit coupling, the layer's gap is 4.83 eV, direct or nearly so. The crystal's gap in HSE06 is 4.56 eV.", "In the DFT code's r²SCAN+rVV10, the layer's gap is 3.78 eV with spin–orbit coupling and 4.11 eV without.", "The shortest contact between the crystal's layers is As–Cl, which may be partly a chemical bond, unlike those in the van der Waals crystals of our tests.", "The remaining notes are on the crystal's structure and ground state.", "The ground state's band edges weren't searched for again with spin–orbit coupling, so its gap with that may be too wide."]}, "run_times": {"this_property": ["r²SCAN+rVV10 single point, 10 runs: from 9 s (24 atoms, 15 k-points, cell with vacuum) to 26 s (48 atoms, 30 k-points) on 16 vCPUs, summing to 3.1 min.", "r²SCAN+rVV10 single point (24 atoms, 8 k-points, cell with vacuum): 25 s on 4 vCPUs (Intel Xeon).", "r²SCAN+rVV10 relaxation in a fixed cell, 4 runs (24 atoms, 15 k-points, cell with vacuum): from 18 s to 28 s (both of those: 7 steps) on 16 vCPUs, summing to 89 s.", "r²SCAN+rVV10 single point with band energies, 4 runs (24 atoms, 15 k-points, cell with vacuum): from 24 s to 53 s (both of those: bands at 61 k-points) on 16 vCPUs, summing to 2.2 min.", "HSE06 single point with band energies, 2 runs (8 k-points): 40 s (48 atoms, bands at 5 k-points) and 42 s (24 atoms, bands at 4 k-points, cell with vacuum) on 32 vCPUs (AMD EPYC).", "r²SCAN+rVV10+SOC single point with band energies, 2 runs (24 atoms, 8 k-points, cell with vacuum): 43 s (bands at 16 k-points) and 81 s (with a search for the band edges over many further k-points) on 16 vCPUs.", "Together these used 3.1 vCPU-hours."]}}